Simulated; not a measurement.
{"formula": "C9H12ClCuN5O6", "space_group": "P-1", "property": "relaxed structure and formation energy", "method": {"name": "r²SCAN+rVV10", "program": "dft", "known_error": "On molecular and organic crystals with hydrogen in our tests, none with a Hubbard U, it put 14 formation energies 0.1 eV per atom below their measured enthalpies, and made volumes 5% too small, on average. Its competing phases and elements may have used any of our builds. Put on one zero, their energies agreed within 0.13 meV per atom in nine of ten, but about one magnetic run in fifty ended in another state."}, "notes": ["DFT took every step of the relaxation. No distortion of lower symmetry was looked for, except any that an order of spins or orbitals brings, so the crystal may be unstable against one.", "The hull is built from a list of measured and predicted phases of these elements, in the same method. Most of those were relaxed by a learned potential and then loosely by DFT, which in a few left the potential's cell as it was.", "In our tests the cohesive energies of 22 transition metals missed by 0.4 eV per atom on average, and a compound carries its elements' errors in proportion.", "The formation energy leaves out zero-point energy, which matters with so much hydrogen.", "An organic compound can lie far above the hull and still keep, since its bonds change only over high barriers.", "The groups are judged by their atoms' distances, and leave out bonds to metals.", "A label such as Cu1 counts that element's sites, in the structure's order.", "The formation energy is relative to fcc Cu, graphite, O₂ molecules, N₂ molecules, H₂ molecules and Cl₂ molecules.", "Our list of phases has no other structure of this formula, so none was compared.", "r²SCAN binds monovalent Cu in oxides too weakly against divalent Cu and the metal, by about 0.1 eV for each Cu atom in our test against measurement. So it makes Cu₂O unstable against CuO and Cu, though the real one is stable.", "Without a U, the gap in r²SCAN+rVV10 of a compound with moments on an open d shell can be several times too narrow.", "r²SCAN+rVV10 can choose the wrong magnetic order, or give one to a crystal that really has none."], "caution": "Some of these results are doubtful; see the notes after them.", "structure": {"cell": {"a": 6.745, "b": 6.991, "c": 15.762, "alpha": 85.49, "beta": 86.89, "gamma": 65.42}, "sites": [["Cu", "1a", 0, 0, 0], ["Cu", "1d", 0.5, 0, 0], ["C", "2i", 0.0492, 0.1445, 0.8178], ["C", "2i", 0.06, 0.214, 0.6361], ["C", "2i", 0.0643, 0.234, 0.544], ["C", "2i", 0.0607, 0.2636, 0.3683], ["C", "2i", 0.1314, 0.7086, 0.5866], ["C", "2i", 0.1276, 0.7249, 0.4985], ["C", "2i", 0.254, 0.2099, 0.4967], ["C", "2i", 0.2542, 0.2226, 0.4087], ["C", "2i", 0.3808, 0.1216, 0.8156], ["O", "2i", 0.1253, 0.6572, 0.9318], ["O", "2i", 0.2768, 0.9218, 0.0525], ["O", "2i", 0.2733, 0.3462, 0.0526], ["O", "2i", 0.42, 0.7274, 0.7455], ["O", "2i", 0.413, 0.5994, 0.286], ["O", "2i", 0.4622, 0.5191, 0.1535], ["N", "2i", 0.1198, 0.1009, 0.8959], ["N", "2i", 0.2101, 0.16, 0.7654], ["N", "2i", 0.2295, 0.1841, 0.6781], ["N", "2i", 0.3278, 0.0868, 0.8945], ["N", "2i", 0.4852, 0.4621, 0.2329], ["H", "2i", 0.0934, 0.773, 0.3333], ["H", "2i", 0.1099, 0.8344, 0.2012], ["H", "2i", 0.185, 0.542, 0.9766], ["H", "2i", 0.1407, 0.3332, 0.0752], ["H", "2i", 0.2488, 0.6345, 0.893], ["H", "2i", 0.279, 0.6749, 0.6204], ["H", "2i", 0.2749, 0.7042, 0.4615], ["H", "2i", 0.3381, 0.779, 0.0776], ["H", "2i", 0.3386, 0.3872, 0.0978], ["H", "2i", 0.4012, 0.1803, 0.53], ["H", "2i", 0.3998, 0.2035, 0.371], ["H", "2i", 0.4668, 0.8781, 0.2081], ["Cl", "2i", 0.0593, 0.2836, 0.2576]], "relaxed_in": "r²SCAN+rVV10", "before_relaxation": {"source": "a measured one from the Crystallography Open Database", "space_group": "P-1", "cell": {"a": 6.788, "b": 7.062, "c": 15.772, "alpha": 86.65, "beta": 86.35, "gamma": 67.23}, "sites": [["Cu", "1a", 0, 0, 0], ["Cu", "1d", 0.5, 0, 0], ["C", "2i", 0.0589, 0.1358, 0.8168], ["C", "2i", 0.0709, 0.2132, 0.6352], ["C", "2i", 0.0779, 0.2326, 0.5424], ["C", "2i", 0.0833, 0.2634, 0.3673], ["C", "2i", 0.108, 0.7114, 0.5885], ["C", "2i", 0.1083, 0.7284, 0.5], ["C", "2i", 0.2662, 0.2113, 0.4958], ["C", "2i", 0.2718, 0.2258, 0.4079], ["C", "2i", 0.3887, 0.1084, 0.8128], ["O", "2i", 0.1189, 0.6603, 0.9286], ["O", "2i", 0.2713, 0.9272, 0.0505], ["O", "2i", 0.2862, 0.3456, 0.0466], ["O", "2i", 0.3963, 0.7027, 0.7577], ["O", "2i", 0.4125, 0.5968, 0.2914], ["O", "2i", 0.4298, 0.5486, 0.1564], ["N", "2i", 0.126, 0.0949, 0.8944], ["N", "2i", 0.2212, 0.1472, 0.7641], ["N", "2i", 0.2414, 0.1694, 0.6753], ["N", "2i", 0.3358, 0.078, 0.8921], ["N", "2i", 0.4835, 0.4789, 0.2311], ["H", "2i", 0.0606, 0.7668, 0.3344], ["H", "2i", 0.0796, 0.8455, 0.1999], ["H", "2i", 0.1803, 0.5772, 0.9568], ["H", "2i", 0.1847, 0.3416, 0.0662], ["H", "2i", 0.193, 0.6538, 0.8973], ["H", "2i", 0.235, 0.6833, 0.6177], ["H", "2i", 0.2369, 0.7133, 0.4683], ["H", "2i", 0.3198, 0.8145, 0.0755], ["H", "2i", 0.3445, 0.373, 0.0805], ["H", "2i", 0.3927, 0.1864, 0.5248], ["H", "2i", 0.4004, 0.2106, 0.3761], ["H", "2i", 0.4746, 0.8963, 0.2074], ["Cl", "2i", 0.088, 0.2857, 0.2565]]}}, "values": {"formation_energy_eV_per_atom": -0.281, "energy_above_hull_meV_per_atom": 378, "cohesive_energy_eV_per_atom": 4.51, "band_gap_eV": 1.93, "gap_is_direct": false, "least_direct_gap_eV": 1.96, "density_g_per_cm3": 1.9, "volume_Å3_per_atom": 9.91, "magnetic_order": "ferrimagnetic", "kind_of_order_is_decided_in_this_method": true, "net_moment_μB_per_formula_unit": 0.0, "covalent_groups_of_non_metals_per_formula_unit": {"C9H7ClN4": 1, "H2O": 2, "OH": 1, "NO3": 1}, "dimensions_of_bonding": 1, "is_polar": false, "nearest_neighbours_Å": {"O–H": 0.97, "C–H": 1.08, "O–N": 1.24, "C–N": 1.28, "C–C": 1.38, "C–Cl": 1.74, "Cu–O": 1.93}, "neighbours": {"Cu1 and Cu2": "4 O (2 at 1.93 and 2 at 2.45 to 2.50 Å) and 2 N at 1.99 to 2.00 Å", "C1 and C9": "1 H at 1.08 Å and 2 N at 1.31 to 1.36 Å (N–C–N 109°)", "C2": "1 H at 1.09 Å, 1 N at 1.28 Å and 1 C at 1.45 Å (N–C–C 121°)", "C3": "3 C (2 at 1.40 and 1 at 1.45 Å)", "C4": "2 C at 1.39 Å (122° apart) and 1 Cl at 1.74 Å", "C5, C6, C7 and C8": "1 H at 1.08 to 1.09 Å and 2 C at 1.38 to 1.40 Å (C–C–C 118 to 121°)", "O1 and O3": "2 H at 0.97 to 0.99 Å (104 to 109° apart) and 1 Cu at 2.45 to 2.50 Å", "O2": "1 H at 0.97 Å and 2 Cu at 1.93 Å (Cu–O–Cu 122°)", "O4, O5 and O6": "1 N at 1.24 to 1.28 Å", "N1 and N4": "1 C at 1.31 Å, 1 N at 1.36 Å (C–N–N 108°) and 1 Cu at 1.99 to 2.00 Å", "N2": "2 C at 1.35 and 1.36 Å and 1 N at 1.38 Å", "N3": "1 C at 1.28 Å and 1 N at 1.38 Å (C–N–N 116°)", "N5": "3 O (1 at 1.24, 1 at 1.25 and 1 at 1.28 Å)", "H1, H2, H6, H7, H10, H11 and H12": "1 C at 1.08 to 1.09 Å", "H3": "1 O at 0.99 Å, facing 1 O at 1.67 Å (O–H···O 177°)", "H4, H5, H8 and H9": "1 O at 0.97 to 0.98 Å, facing 1 O at 1.78 to 1.98 Å (O–H···O 155 to 167°)", "Cl": "1 C at 1.74 Å"}, "shortest_distances_of_other_pairs_Å": {"Cu–Cu": 3.37}, "lowest_mixture_of_other_formulas": [{"formula": "C3H3O3N3", "space_group": "C2/c", "share_of_atoms": 0.353, "formation_energy_eV_per_atom": -0.711, "structure_is_from": "the Materials Project"}, {"formula": "NH4HCO3", "space_group": "Pccn", "share_of_atoms": 0.294, "formation_energy_eV_per_atom": -0.965, "structure_is_from": "the Materials Project"}, {"formula": "NH4Cl", "space_group": "P-43m", "share_of_atoms": 0.176, "formation_energy_eV_per_atom": -0.706, "structure_is_from": "the Materials Project"}, {"formula": "C", "share_of_atoms": 0.147}, {"formula": "Cu", "share_of_atoms": 0.029}], "energy_above_that_mixture_meV_per_atom": 378}, "measured": ["Measured at 100 K: a = 6.788 Å, b = 7.062 Å, c = 15.772 Å, α = 86.65°, β = 86.35° and γ = 67.23° (Inorganic Chemistry, 2008; COD 4304767). The relaxed volume is 3.1% smaller. In the measured cell, the relaxed fractional coordinates put the farthest atom 0.38 Å from its measured place."], "notes_on_the_results": {"notes": ["Through its 4 O, each Cu shares corners with 2 Cu (Cu–O–Cu 122°). Through its 3 O, N5 shares no corner. That count leaves out C and Cl.", "The strongest bonds, judged by their lengths, form chains and separate NO₃ groups, and the shortest contact between those is O–H at 1.67 Å. That joins two of one kind of part, and not parts of different kinds. Between atoms other than H it is O–O at 2.66 Å.", "Started from a learned potential's guess instead, DFT ends with 46 of the 68 atoms over 0.15 Å from the places that are given, by up to 0.52 Å for O, in a cell that is strained by up to 5%. That is 16 meV lower for all 68 atoms together, though on another k-mesh.", "Its opposed Cu moments are equal, as in an antiferromagnet, and it counts as ferrimagnetic only because no symmetry relates their sites.", "The band gap runs from the top of the valence bands at the zone-boundary point k = (0, 0.5, 0.5) in the spin of the positive moments to the bottom of the conduction bands at the zone-boundary point k = (0.5, 0.5, 0.5) in the other. The least direct gap within one spin lies at the zone-boundary point k = (0.5, 0.5, 0.5). Here k is in the reciprocal axes of the conventional cell."]}, "run_times": {"relaxation_and_ground_state": ["The learned potential PET-MAD, first guess at the structure, which DFT may not use (68 atoms): 47 s on 4 vCPUs (AMD EPYC).", "r²SCAN+rVV10 single point, 40 runs: from 8 s (68 atoms, 12 k-points, light settings) to 49 s (136 atoms, 6 k-points, spin-polarised, light settings) on 16 vCPUs, summing to 14 min.", "r²SCAN+rVV10 relaxation, 14 runs (spin-polarised): from 39 s (68 atoms, 32 k-points, 2 steps) to 3.7 min (68 atoms, 32 k-points, 15 steps) on 16 vCPUs (AMD EPYC), summing to 23 min.", "r²SCAN+rVV10 single point with band energies, 2 runs (68 atoms, 60 k-points, spin-polarised): 82 s (bands at 71 k-points) and 1.7 min (bands at 30 k-points) on 16 vCPUs (AMD EPYC).", "Together these used 11 vCPU-hours."]}}